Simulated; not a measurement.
{"formula": "LiGaSe2", "space_group": "Pna2_1", "property": "the band gap in the modified Becke–Johnson potential, a semilocal stand-in for a hybrid", "method": {"name": "the mBJ potential, starting from the crystal as relaxed in r²SCAN", "program": "VASP 6.6.1", "run_in": "mBJ", "in_general": "Tran and Blaha's potential (2009) is made for gaps. It is self-consistent on the ground state's structure and magnetic order, without spin–orbit coupling. In our tests against measured gaps, it erred by 0.2 eV without bias for 29 common s–p semiconductors, where r²SCAN was 0.55 too low. mBJ averaged 0.7 too low for wide-gap insulators, 0.4 for empty d shells and 1.3 for copper(I). Open d shells can be far off. VASP gives the potential and its levels, and our own scripts find the band edges.", "caveats": ["The authors of mBJ fitted its two parameters to the measured band gaps of 23 solids, and this crystal may have been among them."]}, "structure": {"cell": {"a": 6.878, "b": 8.278, "c": 6.591}, "sites": [["Li", "4a", 0.0875, 0.1218, 0], ["Ga", "4a", 0.0729, 0.626, 0.0032], ["Se", "4a", 0.0662, 0.6184, 0.3704], ["Se", "4a", 0.0937, 0.1346, 0.3871]], "relaxed_in": "r²SCAN", "starting_structure": "a measured one from the Crystallography Open Database"}, "values": {"band_gap_in_mBJ_in_eV": 3.29, "excess_of_the_least_direct_gap_over_the_band_gap_in_mBJ_in_eV": 0}, "notes_on_the_results": {"notes": ["Band gap in mBJ, by VASP, on the structure that r²SCAN gave: 3.29 eV, direct, at Γ.", "The potential's strength c, which follows from the cell's mean of |∇ρ|/ρ, is 1.26. Becke and Johnson's own potential has c = 1.", "Band gap in r²SCAN itself, by our DFT code in the ground state: 2.73 eV, direct, at Γ."]}, "run_times": {"this_calculation": ["VASP, mBJ ground state and band-edge search (16 atoms, 36 k-points): 3.5 min on 16 vCPUs (AMD EPYC)."]}}